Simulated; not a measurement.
{"formula": "MnNiCu2", "space_group": "P4/mmm", "property": "plasma frequency and Fermi velocity", "method": {"name": "r²SCAN", "program": "The DFT code and BoltzTraP2 26.3.1", "known_error": "In our tests on 28 metals, its plasma frequencies missed the measured ones by 13% in the median and were mostly too high, most of all in the magnets Fe and FeSn, at 1.7 and 2.6 times the measured."}, "notes": ["BoltzTraP2 interpolated the bands from 6498 irreducible k-points. The sums over the Fermi surface are at 300 K, without spin–orbit coupling. The plasma frequency is Drude's, unscreened. All electrons are taken to have one mean free path λ, which isn't calculated. Correlations that make electrons heavier are left out.", "These are the figures of the magnetic order that is given, and can change much with that order.", "The remaining notes are on the crystal's structure and ground state.", "r²SCAN can give a metal moments that are too large, or that the real one lacks, and can choose the wrong order."], "structure": {"cell": {"a": 3.583, "c": 3.701}, "sites": [["Mn", "1a", 0, 0, 0], ["Ni", "1c", 0.5, 0.5, 0], ["Cu", "2e", 0, 0.5, 0.5]], "relaxed_in": "r²SCAN", "starting_structure": "a calculated one from the Alexandria database"}, "values": {"plasma_frequency_eV": 5.7, "rms_fermi_velocity_1e5_m_per_s": 7.7, "resistivity_times_mean_free_path_1e-16_ohm_m2": 12.8, "lowest_plasma_frequency_eV": 5.65, "highest_plasma_frequency_eV": 5.78, "resistivity_times_mean_free_path_along_best_axis_1e-16_ohm_m2": 12.3, "resistivity_times_mean_free_path_along_worst_axis_1e-16_ohm_m2": 14.0, "spin_polarisation_of_current_percent": 60}, "ground_state": {"method": "r²SCAN", "program": "dft", "energy_above_hull_meV_per_atom": 58, "magnetic_order": "ferromagnetic"}, "notes_on_the_results": {"notes": ["The plasma frequency is 5.65 eV in the ab plane and 5.78 along c, with a root mean square of 5.70.", "The resistivity times λ is 12.3 × 10⁻¹⁶ Ω m² in the ab plane and 14.0 along c, with a harmonic mean of 12.8.", "The mean plasma frequency is 5.10 eV for the majority spin and 2.54 eV for the minority spin, which add in squares. In these sums the two spins have 0.13 and 0.12 states per eV and atom, with root-mean-square velocities of 9.63 and 4.92 × 10⁵ m/s. With one relaxation time, the current's spin polarisation is 60%, in favour of the majority spin."]}, "run_times": {"this_property": ["r²SCAN single point with band energies (4 atoms, 4,356 k-points, bands at 150 k-points, spin-polarised): 49 s on 4 vCPUs (Intel Xeon).", "r²SCAN single point with band energies, 19 runs (4 atoms, 4,356 k-points, spin-polarised): from 7 s (bands at 615 k-points) to 25 s (bands at 450 k-points) on 16 vCPUs, summing to 4.1 min.", "BoltzTraP2, band interpolation and Boltzmann transport, 4 runs (4 atoms, 9 bands): from 10 s (150 irreducible k-points) to 49 s (2,457 irreducible k-points) on 4 vCPUs (AMD EPYC), summing to 88 s.", "BoltzTraP2, band interpolation and Boltzmann transport (4 atoms, 9 bands, 6,498 irreducible k-points): 3.0 min on 32 vCPUs (AMD EPYC).", "Together these used 2.9 vCPU-hours."]}}